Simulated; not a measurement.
{"material": "amorphous Sb₂₀As₁₀Se₅₃Te₁₇", "nominal_atomic_percent": {"As": 10.0, "Sb": 20.0, "Se": 53.0, "Te": 17.0}, "how_its_cells_were_made": "A learned potential (a NEP) cooled 6 melts of about 100 atoms (starting temperature 1200 K) at 0.7 K/ps, under 0.3 GPa, and another, PET-MAD, annealed them. VASP, in r²SCAN+rVV10 without spin, then relaxed each glass's atoms and volume at 0 K. The melts were cooled under a load, which was chosen to bring six trial glasses near their measured densities. So fast a quench leaves more disorder than a real glass has, and the composition may really crystallise or unmix.", "cell": "Number 5 of 6. One cell's values scatter about the glass's.", "atoms_in_the_cell": {"As": 10, "Sb": 20, "Se": 53, "Te": 17}, "structure": {"method": "A learned potential's quench, last relaxed in r²SCAN+rVV10 by our DFT code.", "cubic_cell_side_angstrom": 14.603, "positions_angstrom": {"As": [[13.65, 11.18, 1.05], [3.91, 10.35, 12.51], [2.53, 4.4, 3.62], [7.52, 9.82, 12.52], [1.12, 7.61, 7.32], [11.67, 5.11, 3.6], [10.58, 8.38, 7.42], [8.03, 5.2, 4.23], [14.18, 3.61, 8.54], [2.39, 4.7, 0.97]], "Sb": [[0.03, 10.68, 4.51], [11.51, 8.46, 1.53], [7.17, 7.35, 9.76], [10.98, 2.61, 0.83], [3.32, 13.42, 14.34], [2.91, 2.49, 7.09], [3.49, 7.04, 13.03], [12.13, 0.83, 6.74], [6.89, 13.56, 11.88], [13.02, 10.93, 12.04], [3.53, 2.99, 12.54], [8.95, 0.81, 9.1], [5.92, 1.0, 8.44], [7.34, 9.21, 6.58], [6.51, 11.83, 1.39], [11.78, 12.0, 8.68], [9.13, 12.69, 6.14], [5.97, 14.45, 4.43], [0.69, 7.6, 2.63], [11.31, 14.55, 12.64]], "Se": [[10.1, 7.27, 14.26], [4.18, 3.24, 0.55], [1.07, 4.75, 7.01], [11.53, 0.31, 9.24], [3.37, 10.91, 6.26], [1.82, 5.02, 12.72], [13.45, 8.39, 4.36], [2.09, 2.82, 9.92], [8.04, 13.02, 9.32], [8.3, 11.49, 14.12], [4.14, 10.77, 0.28], [5.19, 3.47, 8.0], [5.71, 14.43, 14.38], [4.03, 13.15, 3.18], [8.34, 3.03, 0.67], [6.42, 8.21, 13.97], [5.29, 0.82, 10.94], [2.02, 13.98, 4.27], [7.11, 6.69, 7.24], [14.58, 1.3, 7.75], [1.86, 9.06, 12.77], [11.31, 11.06, 0.69], [11.47, 2.97, 11.28], [8.82, 0.77, 12.26], [1.76, 1.13, 13.16], [11.24, 14.6, 0.69], [14.07, 12.11, 9.97], [12.62, 12.93, 6.34], [12.86, 5.77, 1.67], [13.89, 8.81, 0.38], [2.66, 6.6, 4.5], [4.12, 3.06, 4.62], [13.12, 6.27, 12.39], [9.1, 9.67, 8.85], [1.17, 10.34, 6.96], [1.99, 9.89, 3.06], [10.06, 12.99, 3.71], [12.41, 4.46, 6.96], [12.63, 9.59, 7.64], [6.14, 6.21, 3.15], [9.69, 4.36, 11.93], [3.95, 14.47, 7.19], [6.64, 12.23, 5.54], [9.6, 5.98, 2.65], [14.34, 12.44, 13.7], [9.63, 9.2, 5.34], [3.19, 12.53, 11.86], [7.77, 9.7, 2.45], [3.41, 6.96, 1.06], [11.22, 2.69, 3.39], [8.99, 0.69, 6.38], [1.1, 7.87, 9.7], [10.71, 12.15, 11.81]], "Te": [[13.2, 7.33, 10.07], [4.32, 11.47, 8.51], [7.01, 5.83, 13.21], [13.64, 3.79, 12.47], [5.75, 5.07, 10.8], [9.91, 8.63, 12.16], [0.12, 3.46, 4.2], [9.9, 5.94, 9.91], [4.39, 8.76, 9.52], [0.19, 14.27, 2.56], [7.13, 3.07, 2.87], [5.94, 8.67, 3.89], [0.24, 2.29, 1.67], [0.82, 0.74, 10.66], [8.2, 14.14, 2.41], [10.05, 4.07, 7.81], [3.74, 7.33, 7.15]]}}, "density": {"method": "The volume that VASP's r²SCAN+rVV10 gave after the learned potential's quench.", "known_error": "It was about 4% under the measured density in 32 chalcogenide glasses and films.", "g_per_cm3": 5.09}, "thermal_conductivity": {"method": "Calculated by the harmonic theory of Allen and Feldman, in r²SCAN+rVV10 without spin, by our plane-wave PAW DFT code. That relaxed the cell's atoms again at its volume, to 0.003 eV/Å, and found its force constants by perturbation theory, at 300 eV and Γ. They were interpolated to 4×4×4 wavevectors, with the long-ranged forces of the Born charges. A mode's diffusivity sums its couplings to the others by the heat flux, and we gave that sum's delta function a Gaussian's standard deviation of 0.32 meV, which is four spacings of the lower half of the modes. The modes have Bose–Einstein statistics, and the structure is frozen at every temperature. Anharmonicity, the long free paths of sound waves, any electrons' heat and a film's interfaces are left out.", "known_error": "It usually reads low, and it failed its check on changes. For about 35 chalcogenide glasses and films at room temperature, it gave a median of about 0.75 of the measured value, and 0.6 to 1.15 for eight in ten. Most bulk selenides read about 0.7, as did Ge₂Sb₂Te₅, the best-measured film, while one laboratory's films and two Te-rich glasses mostly read high. It followed the changes among bulk Ge–Ga–Se glasses, but among like tellurides it did worse than assuming none. Other temperatures are unchecked, and many such glasses soften or crystallise below 600 K.", "cautions": ["Some of these results are doubtful; see the notes after them."], "at_300_k_w_per_m_k": 0.165, "along_x_y_and_z_at_300_k_w_per_m_k": [0.167, 0.162, 0.166], "by_temperature_w_per_m_k": {"100 K": 0.152, "150 K": 0.16, "200 K": 0.163, "250 K": 0.164, "300 K": 0.165, "400 K": 0.166, "500 K": 0.166, "600 K": 0.167}, "notes_on_the_results": {"cautions": ["In this cell, some interpolated modes away from Γ are imaginary, and are left out."]}}, "run_times": ["r²SCAN+rVV10 relaxation, perturbation theory with a field and Allen–Feldman sums in our DFT code (100 atoms): 1,224 s on 16 vCPUs (AMD EPYC)."]}